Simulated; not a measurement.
{"material": "amorphous Sc₀.₆Tm₀.₄O₁.₀₉N₀.₂₇ on GaN", "family": "amorphous insulators on GaN and silicon carbide", "design": {"channel": "GaN", "host": "Sc", "guest": "Tm", "share": 0.4, "nitrogen": 0.2}, "what": "one periodic stack of amorphous Sc₀.₆Tm₀.₄O₁.₀₉N₀.₂₇ and GaN(0001), with two interfaces", "formula": "Ga120Sc28Tm19H18N135O57", "method": "Quenched from the melt with the learned potential PET-MAD, and partly relaxed in r²SCAN (our DFT code) with the channel's inner planes held. The barriers use this stack's line-up, HSE06 edges for the channel, and dielectric-dependent PBE0 edges for the vibrating glass. The channel is two mirrored halves, whose backs are capped with hydrogen and face each other across a gap.", "check_against_measurements": {"summary": "Barriers for holes were compared with 18 photoemission values from three groups, mostly of simple oxides on GaN. A change of insulator within one group's values was 0.63 eV off, against 1.03 eV for predicting no change, but among the metal oxides alone it was hardly better than predicting no change. Barriers for electrons failed the same check (1.6 eV off, no better than no change), and oxynitrides, the interface's own dipole and the other properties are unchecked.", "properties": {"barrier for holes": {"bar": "missed, with an error in a change of 0.63 eV, where 0.5 was allowed and predicting no change gives 1.03", "least_change_taken_as_resolved": "0.65 eV"}}, "failed": {"barrier for electrons": "an error in a change of 1.63 eV, against a bar of 0.50 and 1.60 for predicting no change"}}, "known_limit": "Against 12 measured cases on GaN and SiC, ten of this method's conduction edges were within about 0.8 eV, as often high as low. MgO's was about 3 eV too low, and that of an oxide of Al and Ti 1.5 eV too high. So a change in the barrier for electrons between insulators was no better than predicting none. Where our DFT code holds a lanthanide's 4f shell in the core, it uses pslibrary's PAW files with an added f projector. That projector was set by agreement with VASP, so a repeat in VASP isn't wholly independent.", "caveats": ["The learned potential treated Tm as Lu. DFT has Tm with its 4f shell in the core, so the edges leave out any 4f levels.", "By our own rule, a cell is partly crystallised if its cations' strongest Bragg peak is over half a perfect crystal's. Glassy ones have 0.15 to 0.4 of it, and some lie between.", "The hybrid's gaps of these glasses can miss those of real films by about 2 eV either way. Silica's is 9.9 eV against a measured 8.9 (Afanas'ev and Stesmans, 2000), and MgO's barriers on GaN are 2.3 eV for holes and 0.1 for electrons, against a measured 1.2 and 2.8 (Supardan and colleagues, 2019)."], "quench_ps": 13.8, "partly_crystallised": false, "strongest_bragg_peak_of_the_cations": 0.286, "barriers_ev": {"electrons": 1.43, "holes": -0.217}, "r2scan_gap_at_one_k_point_ev": 1.697, "largest_force_left_ev_angstrom": 0.064, "structure_from_learned_potential": {"lattice_angstrom": [[9.567, 5.524, 0.0], [-9.567, 5.524, 0.0], [0.0, 0.0, 47.394]], "sites_fractional": [["Ga", 0.9986, 0.5, 0.5921], ["Ga", 0.1667, 0.8323, 0.5919], ["Ga", 0.9999, 0.9991, 0.5912], ["Ga", 0.165, 0.3354, 0.5913], ["Ga", 0.3327, 0.6643, 0.5916], ["Ga", 0.336, 0.1654, 0.5904], ["Ga", 0.4957, 0.4951, 0.593], ["Ga", 0.6646, 0.8293, 0.5917], ["Ga", 0.5006, 0.9947, 0.5907], ["Ga", 0.6678, 0.3359, 0.5908], ["Ga", 0.8333, 0.6681, 0.5918], ["Ga", 0.8325, 0.1678, 0.5924], ["N", 0.1658, 0.665, 0.5787], ["N", 0.3335, 0.9966, 0.5782], ["N", 0.167, 0.1672, 0.5791], ["N", 0.3308, 0.4987, 0.5778], ["N", 0.4994, 0.8287, 0.578], ["N", 0.5004, 0.3324, 0.5777], ["N", 0.6657, 0.6641, 0.5786], ["N", 0.8321, 0.999, 0.5792], ["N", 0.6662, 0.1664, 0.5785], ["N", 0.8345, 0.5026, 0.5785], ["N", 0.9999, 0.8334, 0.5783], ["N", 0.998, 0.3338, 0.5784], ["Ga", 0.1666, 0.6662, 0.5373], ["Ga", 0.3332, 0.9992, 0.5369], ["Ga", 0.1668, 0.1671, 0.5372], ["Ga", 0.3334, 0.5, 0.537], ["Ga", 0.4999, 0.8323, 0.5368], ["Ga", 0.5003, 0.3339, 0.5369], ["Ga", 0.6663, 0.666, 0.5374], ["Ga", 0.8329, 0.9998, 0.5374], ["Ga", 0.6668, 0.1667, 0.5372], ["Ga", 0.8338, 0.5006, 0.5371], ["Ga", 0.9999, 0.8331, 0.537], ["Ga", 0.9997, 0.3335, 0.5372], ["N", 0.0, 0.5, 0.5237], ["N", 0.1667, 0.8333, 0.5237], ["N", 0.0, 0.0, 0.5237], ["N", 0.1667, 0.3333, 0.5237], ["N", 0.3333, 0.6667, 0.5237], ["N", 0.3333, 0.1667, 0.5237], ["N", 0.5, 0.5, 0.5237], ["N", 0.6667, 0.8333, 0.5237], ["N", 0.5, 0.0, 0.5237], ["N", 0.6667, 0.3333, 0.5237], ["N", 0.8333, 0.6667, 0.5237], ["N", 0.8333, 0.1667, 0.5237], ["Ga", 0.0, 0.5, 0.4824], ["Ga", 0.1667, 0.8333, 0.4824], ["Ga", 0.0, 0.0, 0.4824], ["Ga", 0.1667, 0.3333, 0.4824], ["Ga", 0.3333, 0.6667, 0.4824], ["Ga", 0.3333, 0.1667, 0.4824], ["Ga", 0.5, 0.5, 0.4824], ["Ga", 0.6667, 0.8333, 0.4824], ["Ga", 0.5, 0.0, 0.4824], ["Ga", 0.6667, 0.3333, 0.4824], ["Ga", 0.8333, 0.6667, 0.4824], ["Ga", 0.8333, 0.1667, 0.4824], ["N", 0.1667, 0.6667, 0.4689], ["N", 0.3333, 1.0, 0.4689], ["N", 0.1667, 0.1667, 0.4689], ["N", 0.3333, 0.5, 0.4689], ["N", 0.5, 0.8333, 0.4689], ["N", 0.5, 0.3333, 0.4689], ["N", 0.6667, 0.6667, 0.4689], ["N", 0.8333, 1.0, 0.4689], ["N", 0.6667, 0.1667, 0.4689], ["N", 0.8333, 0.5, 0.4689], ["N", 0.0, 0.8333, 0.4689], ["N", 1.0, 0.3333, 0.4689], ["Ga", 0.1667, 0.6667, 0.4276], ["Ga", 0.3333, 1.0, 0.4276], ["Ga", 0.1667, 0.1667, 0.4276], ["Ga", 0.3333, 0.5, 0.4276], ["Ga", 0.5, 0.8333, 0.4276], ["Ga", 0.5, 0.3333, 0.4276], ["Ga", 0.6667, 0.6667, 0.4276], ["Ga", 0.8333, 1.0, 0.4276], ["Ga", 0.6667, 0.1667, 0.4276], ["Ga", 0.8333, 0.5, 0.4276], ["Ga", 0.0, 0.8333, 0.4276], ["Ga", 1.0, 0.3333, 0.4276], ["N", 0.0, 0.5, 0.4141], ["N", 0.1667, 0.8333, 0.4141], ["N", 0.0, 0.0, 0.4141], ["N", 0.1667, 0.3333, 0.4141], ["N", 0.3333, 0.6667, 0.4141], ["N", 0.3333, 0.1667, 0.4141], ["N", 0.5, 0.5, 0.4141], ["N", 0.6667, 0.8333, 0.4141], ["N", 0.5, 0.0, 0.4141], ["N", 0.6667, 0.3333, 0.4141], ["N", 0.8333, 0.6667, 0.4141], ["N", 0.8333, 0.1667, 0.4141], ["Ga", 0.0, 0.5, 0.3728], ["Ga", 0.1667, 0.8333, 0.3728], ["Ga", 0.0, 0.0, 0.3728], ["Ga", 0.1667, 0.3333, 0.3728], ["Ga", 0.3333, 0.6667, 0.3728], ["Ga", 0.3333, 0.1667, 0.3728], ["Ga", 0.5, 0.5, 0.3728], ["Ga", 0.6667, 0.8333, 0.3728], ["Ga", 0.5, 0.0, 0.3728], ["Ga", 0.6667, 0.3333, 0.3728], ["Ga", 0.8333, 0.6667, 0.3728], ["Ga", 0.8333, 0.1667, 0.3728], ["N", 0.1667, 0.6667, 0.3593], ["N", 0.3333, 1.0, 0.3593], ["N", 0.1667, 0.1667, 0.3593], ["N", 0.3333, 0.5, 0.3593], ["N", 0.5, 0.8333, 0.3593], ["N", 0.5, 0.3333, 0.3593], ["N", 0.6667, 0.6667, 0.3593], ["N", 0.8333, 1.0, 0.3593], ["N", 0.6667, 0.1667, 0.3593], ["N", 0.8333, 0.5, 0.3593], ["N", 0.0, 0.8333, 0.3593], ["N", 1.0, 0.3333, 0.3593], ["H", 0.3333, 1.0, 0.3378], ["H", 0.1667, 0.1667, 0.3378], ["H", 0.3333, 0.5, 0.3378], ["H", 0.5, 0.8333, 0.3378], ["H", 0.6667, 0.6667, 0.3378], ["H", 0.6667, 0.1667, 0.3378], ["H", 0.8333, 0.5, 0.3378], ["H", 0.0, 0.8333, 0.3378], ["H", 1.0, 0.3333, 0.3378], ["Ga", 0.0029, 0.4926, 0.996], ["Ga", 0.1691, 0.837, 0.0063], ["Ga", 0.0004, 0.019, 0.9992], ["Ga", 0.1491, 0.3149, 0.0002], ["Ga", 0.3351, 0.6643, 0.9995], ["Ga", 0.3365, 0.1729, 0.9991], ["Ga", 0.5013, 0.4944, 0.9994], ["Ga", 0.6691, 0.828, 0.0006], ["Ga", 0.5049, 0.0029, 0.9983], ["Ga", 0.6713, 0.3334, 0.0016], ["Ga", 0.8371, 0.6642, 0.9991], ["Ga", 0.849, 0.1649, 0.0009], ["N", 0.166, 0.6657, 0.0118], ["N", 0.3372, 0.0041, 0.0131], ["N", 0.1729, 0.1654, 0.0152], ["N", 0.3268, 0.4905, 0.0109], ["N", 0.501, 0.8311, 0.0129], ["N", 0.5036, 0.3322, 0.0144], ["N", 0.6683, 0.6617, 0.0133], ["N", 0.8276, 0.9911, 0.0154], ["N", 0.6757, 0.1655, 0.0127], ["N", 0.8423, 0.5014, 0.0129], ["N", 0.0011, 0.8417, 0.0108], ["N", 0.0011, 0.3386, 0.0157], ["Ga", 0.1659, 0.6639, 0.0547], ["Ga", 0.336, 0.0029, 0.0551], ["Ga", 0.1679, 0.1666, 0.0555], ["Ga", 0.3323, 0.498, 0.0538], ["Ga", 0.5006, 0.8336, 0.0543], ["Ga", 0.5003, 0.3334, 0.0551], ["Ga", 0.6667, 0.6659, 0.0546], ["Ga", 0.8323, 0.9989, 0.0557], ["Ga", 0.6684, 0.1664, 0.0543], ["Ga", 0.8353, 0.5, 0.0542], ["Ga", 0.9982, 0.8348, 0.0546], ["Ga", 0.0001, 0.3345, 0.0557], ["N", 0.0, 0.5, 0.0683], ["N", 0.1667, 0.8333, 0.0683], ["N", 0.0, 0.0, 0.0683], ["N", 0.1667, 0.3333, 0.0683], ["N", 0.3333, 0.6667, 0.0683], ["N", 0.3333, 0.1667, 0.0683], ["N", 0.5, 0.5, 0.0683], ["N", 0.6667, 0.8333, 0.0683], ["N", 0.5, 0.0, 0.0683], ["N", 0.6667, 0.3333, 0.0683], ["N", 0.8333, 0.6667, 0.0683], ["N", 0.8333, 0.1667, 0.0683], ["Ga", 0.0, 0.5, 0.1096], ["Ga", 0.1667, 0.8333, 0.1096], ["Ga", 0.0, 0.0, 0.1096], ["Ga", 0.1667, 0.3333, 0.1096], ["Ga", 0.3333, 0.6667, 0.1096], ["Ga", 0.3333, 0.1667, 0.1096], ["Ga", 0.5, 0.5, 0.1096], ["Ga", 0.6667, 0.8333, 0.1096], ["Ga", 0.5, 0.0, 0.1096], ["Ga", 0.6667, 0.3333, 0.1096], ["Ga", 0.8333, 0.6667, 0.1096], ["Ga", 0.8333, 0.1667, 0.1096], ["N", 0.1667, 0.6667, 0.1231], ["N", 0.3333, 1.0, 0.1231], ["N", 0.1667, 0.1667, 0.1231], ["N", 0.3333, 0.5, 0.1231], ["N", 0.5, 0.8333, 0.1231], ["N", 0.5, 0.3333, 0.1231], ["N", 0.6667, 0.6667, 0.1231], ["N", 0.8333, 1.0, 0.1231], ["N", 0.6667, 0.1667, 0.1231], ["N", 0.8333, 0.5, 0.1231], ["N", 0.0, 0.8333, 0.1231], ["N", 1.0, 0.3333, 0.1231], ["Ga", 0.1667, 0.6667, 0.1644], ["Ga", 0.3333, 1.0, 0.1644], ["Ga", 0.1667, 0.1667, 0.1644], ["Ga", 0.3333, 0.5, 0.1644], ["Ga", 0.5, 0.8333, 0.1644], ["Ga", 0.5, 0.3333, 0.1644], ["Ga", 0.6667, 0.6667, 0.1644], ["Ga", 0.8333, 1.0, 0.1644], ["Ga", 0.6667, 0.1667, 0.1644], ["Ga", 0.8333, 0.5, 0.1644], ["Ga", 0.0, 0.8333, 0.1644], ["Ga", 1.0, 0.3333, 0.1644], ["N", 0.0, 0.5, 0.1779], ["N", 0.1667, 0.8333, 0.1779], ["N", 0.0, 0.0, 0.1779], ["N", 0.1667, 0.3333, 0.1779], ["N", 0.3333, 0.6667, 0.1779], ["N", 0.3333, 0.1667, 0.1779], ["N", 0.5, 0.5, 0.1779], ["N", 0.6667, 0.8333, 0.1779], ["N", 0.5, 0.0, 0.1779], ["N", 0.6667, 0.3333, 0.1779], ["N", 0.8333, 0.6667, 0.1779], ["N", 0.8333, 0.1667, 0.1779], ["Ga", 0.0, 0.5, 0.2192], ["Ga", 0.1667, 0.8333, 0.2192], ["Ga", 0.0, 0.0, 0.2192], ["Ga", 0.1667, 0.3333, 0.2192], ["Ga", 0.3333, 0.6667, 0.2192], ["Ga", 0.3333, 0.1667, 0.2192], ["Ga", 0.5, 0.5, 0.2192], ["Ga", 0.6667, 0.8333, 0.2192], ["Ga", 0.5, 0.0, 0.2192], ["Ga", 0.6667, 0.3333, 0.2192], ["Ga", 0.8333, 0.6667, 0.2192], ["Ga", 0.8333, 0.1667, 0.2192], ["N", 0.1667, 0.6667, 0.2327], ["N", 0.3333, 1.0, 0.2327], ["N", 0.1667, 0.1667, 0.2327], ["N", 0.3333, 0.5, 0.2327], ["N", 0.5, 0.8333, 0.2327], ["N", 0.5, 0.3333, 0.2327], ["N", 0.6667, 0.6667, 0.2327], ["N", 0.8333, 1.0, 0.2327], ["N", 0.6667, 0.1667, 0.2327], ["N", 0.8333, 0.5, 0.2327], ["N", 0.0, 0.8333, 0.2327], ["N", 1.0, 0.3333, 0.2327], ["H", 0.3333, 1.0, 0.2542], ["H", 0.1667, 0.1667, 0.2542], ["H", 0.3333, 0.5, 0.2542], ["H", 0.5, 0.8333, 0.2542], ["H", 0.6667, 0.6667, 0.2542], ["H", 0.6667, 0.1667, 0.2542], ["H", 0.8333, 0.5, 0.2542], ["H", 0.0, 0.8333, 0.2542], ["H", 1.0, 0.3333, 0.2542], ["O", 0.3473, 0.0776, 0.7426], ["Sc", 0.0126, 0.8368, 0.6546], ["Sc", 0.9487, 0.13, 0.8224], ["Tm", 0.828, 0.6959, 0.7141], ["Sc", 0.7459, 0.7521, 0.7759], ["O", 0.5102, 0.9862, 0.6297], ["O", 0.0112, 0.1726, 0.6806], ["O", 0.4939, 0.5826, 0.9101], ["Tm", 0.2377, 0.1045, 0.879], ["O", 0.8772, 0.8651, 0.6826], ["O", 0.1565, 0.337, 0.6312], ["Sc", 0.1623, 0.359, 0.7119], ["O", 0.4487, 0.8805, 0.7373], ["O", 0.7895, 0.274, 0.7941], ["Tm", 0.1868, 0.1786, 0.6514], ["Sc", 0.5248, 0.7265, 0.8817], ["Sc", 0.6402, 0.1638, 0.8282], ["O", 0.6573, 0.9652, 0.6815], ["O", 0.0018, 0.6777, 0.6802], ["Tm", 0.7437, 0.6364, 0.8356], ["O", 0.6136, 0.6798, 0.808], ["O", 0.7362, 0.2797, 0.9106], ["O", 0.3431, 0.2073, 0.9606], ["N", 0.4224, 0.2662, 0.9026], ["N", 0.2347, 0.9312, 0.8565], ["Sc", 0.5046, 0.5472, 0.7143], ["O", 0.3105, 0.3405, 0.6836], ["O", 0.3496, 0.6816, 0.9602], ["O", 0.3087, 0.6643, 0.7887], ["O", 0.4942, 0.3668, 0.7309], ["N", 0.5521, 0.1181, 0.8685], ["Tm", 0.3192, 0.8113, 0.816], ["N", 0.6553, 0.7224, 0.7347], ["Sc", 0.8195, 0.4984, 0.6547], ["N", 0.8568, 0.9422, 0.8011], ["N", 0.8504, 0.5305, 0.7378], ["O", 0.182, 0.0923, 0.7952], ["O", 0.3294, 0.5083, 0.7333], ["Tm", 0.5006, 0.183, 0.9399], ["Tm", 0.6633, 0.9326, 0.7242], ["Sc", 0.5225, 0.8563, 0.946], ["O", 0.4961, 0.1763, 0.6911], ["Tm", 0.5137, 0.159, 0.6483], ["Sc", 0.007, 0.5276, 0.7121], ["Sc", 0.3281, 0.5017, 0.6546], ["N", 0.4798, 0.4943, 0.6315], ["Tm", 0.8349, 0.4694, 0.9383], ["N", 0.6856, 0.4103, 0.8357], ["O", 0.1354, 0.807, 0.7981], ["Tm", 0.6322, 0.8707, 0.8245], ["O", 0.5536, 0.8983, 0.9042], ["O", 0.3271, 0.6672, 0.6316], ["Tm", 0.5186, 0.0727, 0.765], ["Tm", 0.6817, 0.658, 0.9376], ["O", 0.7128, 0.8027, 0.8646], ["O", 0.5319, 0.2585, 0.7842], ["O", 0.0068, 0.9973, 0.6314], ["Sc", 0.1684, 0.6692, 0.6556], ["O", 0.1875, 0.3731, 0.9234], ["O", 0.7748, 0.0894, 0.8462], ["O", 0.8277, 0.6361, 0.7927], ["O", 0.6641, 0.338, 0.963], ["Sc", 0.4936, 0.8344, 0.657], ["Tm", 0.6245, 0.3404, 0.8797], ["Sc", 0.3206, 0.6714, 0.7502], ["Sc", 0.0135, 0.0443, 0.7701], ["O", 0.8797, 0.0602, 0.738], ["N", 0.9784, 0.8605, 0.7439], ["O", 0.4963, 0.6548, 0.6778], ["O", 0.835, 0.674, 0.6324], ["O", 0.9903, 0.4992, 0.6322], ["N", 0.0114, 0.4558, 0.9551], ["Tm", 0.0341, 0.7561, 0.8874], ["Sc", 0.9083, 0.9669, 0.879], ["O", 0.2038, 0.7259, 0.9022], ["O", 0.1471, 0.8144, 0.6306], ["O", 0.6768, 0.8236, 0.9606], ["O", 0.3292, 0.827, 0.6775], ["O", 0.1574, 0.7028, 0.736], ["Tm", 0.8278, 0.0036, 0.655], ["Sc", 0.6396, 0.641, 0.6514], ["O", 0.9432, 0.7809, 0.8502], ["O", 0.1761, 0.0213, 0.6861], ["N", 0.4296, 0.7797, 0.8522], ["N", 0.5288, 0.9815, 0.8045], ["Sc", 0.9864, 0.3373, 0.6572], ["N", 0.9966, 0.1639, 0.9735], ["Sc", 0.3736, 0.3786, 0.9306], ["O", 0.8831, 0.0991, 0.9047], ["Sc", 0.0976, 0.9234, 0.8245], ["O", 0.0659, 0.0924, 0.8524], ["O", 0.8427, 0.6492, 0.9605], ["O", 0.0523, 0.947, 0.9008], ["Sc", 0.3469, 0.206, 0.7078], ["O", 0.6756, 0.3426, 0.6303], ["Sc", 0.7271, 0.4151, 0.7931], ["Tm", 0.277, 0.8966, 0.7141], ["Tm", 0.3444, 0.2378, 0.7693], ["O", 0.0194, 0.2231, 0.7862], ["O", 0.0251, 0.3845, 0.7351], ["Sc", 0.0076, 0.7111, 0.765], ["O", 0.848, 0.1747, 0.6313], ["N", 0.497, 0.0076, 0.9592], ["O", 0.8089, 0.5817, 0.9029], ["O", 0.3406, 0.155, 0.6296], ["Sc", 0.7055, 0.1031, 0.8896], ["Sc", 0.3848, 0.9001, 0.8777], ["Sc", 0.9922, 0.2463, 0.9361], ["O", 0.5184, 0.5011, 0.9606], ["Sc", 0.0122, 0.0217, 0.7109], ["O", 0.1764, 0.1889, 0.7342], ["Sc", 0.8853, 0.2388, 0.76], ["Tm", 0.1998, 0.5739, 0.9303], ["N", 0.1466, 0.4942, 0.6809], ["Tm", 0.679, 0.339, 0.7158], ["O", 0.6626, 0.826, 0.6317], ["O", 0.8415, 0.3739, 0.6834], ["O", 0.6851, 0.5312, 0.6837], ["O", 0.6928, 0.1652, 0.7378]]}, "structure_after_r2scan": {"lattice_angstrom": [[9.567, 5.524, 0.0], [-9.567, 5.524, 0.0], [0.0, 0.0, 47.394]], "sites_fractional": [["Ga", 0.9983, 0.502, 0.5924], ["Ga", 0.1662, 0.8342, 0.592], ["Ga", 0.9996, 0.0009, 0.5914], ["Ga", 0.1646, 0.3375, 0.5916], ["Ga", 0.3321, 0.6663, 0.5918], ["Ga", 0.336, 0.1672, 0.5909], ["Ga", 0.4953, 0.4971, 0.5932], ["Ga", 0.6642, 0.8312, 0.5919], ["Ga", 0.5003, 0.9966, 0.5907], ["Ga", 0.6674, 0.3375, 0.5912], ["Ga", 0.833, 0.6701, 0.592], ["Ga", 0.8324, 0.1702, 0.5925], ["N", 0.1655, 0.667, 0.5787], ["N", 0.3332, 0.9985, 0.5782], ["N", 0.1671, 0.1692, 0.5792], ["N", 0.3304, 0.5007, 0.5779], ["N", 0.4991, 0.8305, 0.578], ["N", 0.5001, 0.334, 0.5778], ["N", 0.6658, 0.6663, 0.5786], ["N", 0.832, 0.0012, 0.5792], ["N", 0.666, 0.1684, 0.5785], ["N", 0.8341, 0.5042, 0.5786], ["N", 0.9996, 0.8352, 0.5783], ["N", 0.9979, 0.336, 0.5784], ["Ga", 0.1666, 0.6665, 0.5375], ["Ga", 0.3332, 0.9996, 0.5372], ["Ga", 0.1669, 0.1674, 0.5374], ["Ga", 0.3333, 0.5003, 0.5373], ["Ga", 0.4998, 0.8325, 0.537], ["Ga", 0.5002, 0.334, 0.5371], ["Ga", 0.6664, 0.6663, 0.5376], ["Ga", 0.8329, 0.0001, 0.5376], ["Ga", 0.6668, 0.1671, 0.5373], ["Ga", 0.8337, 0.5008, 0.5373], ["Ga", 0.9998, 0.8333, 0.5372], ["Ga", 0.9998, 0.3339, 0.5373], ["N", 0.0, 0.5, 0.5237], ["N", 0.1667, 0.8333, 0.5237], ["N", 0.0, 0.0, 0.5237], ["N", 0.1667, 0.3333, 0.5237], ["N", 0.3333, 0.6667, 0.5237], ["N", 0.3333, 0.1667, 0.5237], ["N", 0.5, 0.5, 0.5237], ["N", 0.6667, 0.8333, 0.5237], ["N", 0.5, 0.0, 0.5237], ["N", 0.6667, 0.3333, 0.5237], ["N", 0.8333, 0.6667, 0.5237], ["N", 0.8333, 0.1667, 0.5237], ["Ga", 0.0, 0.5, 0.4824], ["Ga", 0.1667, 0.8333, 0.4824], ["Ga", 0.0, 0.0, 0.4824], ["Ga", 0.1667, 0.3333, 0.4824], ["Ga", 0.3333, 0.6667, 0.4824], ["Ga", 0.3333, 0.1667, 0.4824], ["Ga", 0.5, 0.5, 0.4824], ["Ga", 0.6667, 0.8333, 0.4824], ["Ga", 0.5, 0.0, 0.4824], ["Ga", 0.6667, 0.3333, 0.4824], ["Ga", 0.8333, 0.6667, 0.4824], ["Ga", 0.8333, 0.1667, 0.4824], ["N", 0.1667, 0.6667, 0.4689], ["N", 0.3333, 1.0, 0.4689], ["N", 0.1667, 0.1667, 0.4689], ["N", 0.3333, 0.5, 0.4689], ["N", 0.5, 0.8333, 0.4689], ["N", 0.5, 0.3333, 0.4689], ["N", 0.6667, 0.6667, 0.4689], ["N", 0.8333, 1.0, 0.4689], ["N", 0.6667, 0.1667, 0.4689], ["N", 0.8333, 0.5, 0.4689], ["N", 0.0, 0.8333, 0.4689], ["N", 1.0, 0.3333, 0.4689], ["Ga", 0.1667, 0.6667, 0.4276], ["Ga", 0.3333, 1.0, 0.4276], ["Ga", 0.1667, 0.1667, 0.4276], ["Ga", 0.3333, 0.5, 0.4276], ["Ga", 0.5, 0.8333, 0.4276], ["Ga", 0.5, 0.3333, 0.4276], ["Ga", 0.6667, 0.6667, 0.4276], ["Ga", 0.8333, 1.0, 0.4276], ["Ga", 0.6667, 0.1667, 0.4276], ["Ga", 0.8333, 0.5, 0.4276], ["Ga", 0.0, 0.8333, 0.4276], ["Ga", 1.0, 0.3333, 0.4276], ["N", 0.0, 0.5, 0.4141], ["N", 0.1667, 0.8333, 0.4141], ["N", 0.0, 0.0, 0.4141], ["N", 0.1667, 0.3333, 0.4141], ["N", 0.3333, 0.6667, 0.4141], ["N", 0.3333, 0.1667, 0.4141], ["N", 0.5, 0.5, 0.4141], ["N", 0.6667, 0.8333, 0.4141], ["N", 0.5, 0.0, 0.4141], ["N", 0.6667, 0.3333, 0.4141], ["N", 0.8333, 0.6667, 0.4141], ["N", 0.8333, 0.1667, 0.4141], ["Ga", 0.0, 0.5, 0.3728], ["Ga", 0.1667, 0.8333, 0.3728], ["Ga", 0.0, 0.0, 0.3728], ["Ga", 0.1667, 0.3333, 0.3728], ["Ga", 0.3333, 0.6667, 0.3728], ["Ga", 0.3333, 0.1667, 0.3728], ["Ga", 0.5, 0.5, 0.3728], ["Ga", 0.6667, 0.8333, 0.3728], ["Ga", 0.5, 0.0, 0.3728], ["Ga", 0.6667, 0.3333, 0.3728], ["Ga", 0.8333, 0.6667, 0.3728], ["Ga", 0.8333, 0.1667, 0.3728], ["N", 0.1667, 0.6667, 0.3593], ["N", 0.3333, 1.0, 0.3593], ["N", 0.1667, 0.1667, 0.3593], ["N", 0.3333, 0.5, 0.3593], ["N", 0.5, 0.8333, 0.3593], ["N", 0.5, 0.3333, 0.3593], ["N", 0.6667, 0.6667, 0.3593], ["N", 0.8333, 1.0, 0.3593], ["N", 0.6667, 0.1667, 0.3593], ["N", 0.8333, 0.5, 0.3593], ["N", 0.0, 0.8333, 0.3593], ["N", 1.0, 0.3333, 0.3593], ["H", 0.3333, 1.0, 0.3378], ["H", 0.1667, 0.1667, 0.3378], ["H", 0.3333, 0.5, 0.3378], ["H", 0.5, 0.8333, 0.3378], ["H", 0.6667, 0.6667, 0.3378], ["H", 0.6667, 0.1667, 0.3378], ["H", 0.8333, 0.5, 0.3378], ["H", 0.0, 0.8333, 0.3378], ["H", 1.0, 0.3333, 0.3378], ["Ga", 0.0034, 0.493, 0.9952], ["Ga", 0.1678, 0.8353, 0.0059], ["Ga", 0.0001, 0.0197, 0.9986], ["Ga", 0.1473, 0.315, 0.0003], ["Ga", 0.3332, 0.6666, 0.0005], ["Ga", 0.3365, 0.1678, 0.9998], ["Ga", 0.4969, 0.493, 0.9999], ["Ga", 0.6666, 0.8281, 0.0003], ["Ga", 0.5066, 0.0012, 0.9982], ["Ga", 0.6704, 0.3331, 0.0015], ["Ga", 0.8333, 0.6644, 0.9989], ["Ga", 0.8481, 0.1653, 0.0006], ["N", 0.163, 0.6646, 0.0127], ["N", 0.3373, 0.0009, 0.0133], ["N", 0.1734, 0.1655, 0.015], ["N", 0.325, 0.4916, 0.0115], ["N", 0.5011, 0.8312, 0.0138], ["N", 0.5022, 0.3311, 0.0143], ["N", 0.6648, 0.6606, 0.0133], ["N", 0.8276, 0.9915, 0.0151], ["N", 0.676, 0.1667, 0.013], ["N", 0.8411, 0.5021, 0.0125], ["N", 0.0, 0.8414, 0.0106], ["N", 0.9998, 0.3385, 0.0157], ["Ga", 0.1652, 0.6637, 0.0547], ["Ga", 0.3359, 0.0022, 0.055], ["Ga", 0.1678, 0.1667, 0.0552], ["Ga", 0.3317, 0.4979, 0.0538], ["Ga", 0.5009, 0.8338, 0.0545], ["Ga", 0.5003, 0.3334, 0.0549], ["Ga", 0.6663, 0.6659, 0.0544], ["Ga", 0.8321, 0.9989, 0.0554], ["Ga", 0.6686, 0.1666, 0.0542], ["Ga", 0.8355, 0.5002, 0.0538], ["Ga", 0.998, 0.8349, 0.0542], ["Ga", 0.9998, 0.3347, 0.0555], ["N", 0.0, 0.5, 0.0683], ["N", 0.1667, 0.8333, 0.0683], ["N", 0.0, 0.0, 0.0683], ["N", 0.1667, 0.3333, 0.0683], ["N", 0.3333, 0.6667, 0.0683], ["N", 0.3333, 0.1667, 0.0683], ["N", 0.5, 0.5, 0.0683], ["N", 0.6667, 0.8333, 0.0683], ["N", 0.5, 0.0, 0.0683], ["N", 0.6667, 0.3333, 0.0683], ["N", 0.8333, 0.6667, 0.0683], ["N", 0.8333, 0.1667, 0.0683], ["Ga", 0.0, 0.5, 0.1096], ["Ga", 0.1667, 0.8333, 0.1096], ["Ga", 0.0, 0.0, 0.1096], ["Ga", 0.1667, 0.3333, 0.1096], ["Ga", 0.3333, 0.6667, 0.1096], ["Ga", 0.3333, 0.1667, 0.1096], ["Ga", 0.5, 0.5, 0.1096], ["Ga", 0.6667, 0.8333, 0.1096], ["Ga", 0.5, 0.0, 0.1096], ["Ga", 0.6667, 0.3333, 0.1096], ["Ga", 0.8333, 0.6667, 0.1096], ["Ga", 0.8333, 0.1667, 0.1096], ["N", 0.1667, 0.6667, 0.1231], ["N", 0.3333, 1.0, 0.1231], ["N", 0.1667, 0.1667, 0.1231], ["N", 0.3333, 0.5, 0.1231], ["N", 0.5, 0.8333, 0.1231], ["N", 0.5, 0.3333, 0.1231], ["N", 0.6667, 0.6667, 0.1231], ["N", 0.8333, 1.0, 0.1231], ["N", 0.6667, 0.1667, 0.1231], ["N", 0.8333, 0.5, 0.1231], ["N", 0.0, 0.8333, 0.1231], ["N", 1.0, 0.3333, 0.1231], ["Ga", 0.1667, 0.6667, 0.1644], ["Ga", 0.3333, 1.0, 0.1644], ["Ga", 0.1667, 0.1667, 0.1644], ["Ga", 0.3333, 0.5, 0.1644], ["Ga", 0.5, 0.8333, 0.1644], ["Ga", 0.5, 0.3333, 0.1644], ["Ga", 0.6667, 0.6667, 0.1644], ["Ga", 0.8333, 1.0, 0.1644], ["Ga", 0.6667, 0.1667, 0.1644], ["Ga", 0.8333, 0.5, 0.1644], ["Ga", 0.0, 0.8333, 0.1644], ["Ga", 1.0, 0.3333, 0.1644], ["N", 0.0, 0.5, 0.1779], ["N", 0.1667, 0.8333, 0.1779], ["N", 0.0, 0.0, 0.1779], ["N", 0.1667, 0.3333, 0.1779], ["N", 0.3333, 0.6667, 0.1779], ["N", 0.3333, 0.1667, 0.1779], ["N", 0.5, 0.5, 0.1779], ["N", 0.6667, 0.8333, 0.1779], ["N", 0.5, 0.0, 0.1779], ["N", 0.6667, 0.3333, 0.1779], ["N", 0.8333, 0.6667, 0.1779], ["N", 0.8333, 0.1667, 0.1779], ["Ga", 0.0, 0.5, 0.2192], ["Ga", 0.1667, 0.8333, 0.2192], ["Ga", 0.0, 0.0, 0.2192], ["Ga", 0.1667, 0.3333, 0.2192], ["Ga", 0.3333, 0.6667, 0.2192], ["Ga", 0.3333, 0.1667, 0.2192], ["Ga", 0.5, 0.5, 0.2192], ["Ga", 0.6667, 0.8333, 0.2192], ["Ga", 0.5, 0.0, 0.2192], ["Ga", 0.6667, 0.3333, 0.2192], ["Ga", 0.8333, 0.6667, 0.2192], ["Ga", 0.8333, 0.1667, 0.2192], ["N", 0.1667, 0.6667, 0.2327], ["N", 0.3333, 1.0, 0.2327], ["N", 0.1667, 0.1667, 0.2327], ["N", 0.3333, 0.5, 0.2327], ["N", 0.5, 0.8333, 0.2327], ["N", 0.5, 0.3333, 0.2327], ["N", 0.6667, 0.6667, 0.2327], ["N", 0.8333, 1.0, 0.2327], ["N", 0.6667, 0.1667, 0.2327], ["N", 0.8333, 0.5, 0.2327], ["N", 0.0, 0.8333, 0.2327], ["N", 1.0, 0.3333, 0.2327], ["H", 0.3333, 1.0, 0.2542], ["H", 0.1667, 0.1667, 0.2542], ["H", 0.3333, 0.5, 0.2542], ["H", 0.5, 0.8333, 0.2542], ["H", 0.6667, 0.6667, 0.2542], ["H", 0.6667, 0.1667, 0.2542], ["H", 0.8333, 0.5, 0.2542], ["H", 0.0, 0.8333, 0.2542], ["H", 1.0, 0.3333, 0.2542], ["O", 0.3413, 0.0889, 0.7431], ["Sc", 0.0107, 0.8412, 0.6548], ["Sc", 0.9534, 0.1492, 0.823], ["Tm", 0.8231, 0.703, 0.714], ["Sc", 0.7537, 0.7723, 0.7755], ["O", 0.5092, 0.9884, 0.6293], ["O", 0.007, 0.1781, 0.6806], ["O", 0.4589, 0.6419, 0.9173], ["Tm", 0.2506, 0.1289, 0.8757], ["O", 0.8763, 0.8716, 0.6826], ["O", 0.1553, 0.3408, 0.6311], ["Sc", 0.1597, 0.367, 0.7122], ["O", 0.4443, 0.8902, 0.7378], ["O", 0.7848, 0.289, 0.7935], ["Tm", 0.1846, 0.1818, 0.6518], ["Sc", 0.5256, 0.7484, 0.8817], ["Sc", 0.6376, 0.1807, 0.8275], ["O", 0.6537, 0.9713, 0.6812], ["O", 0.9995, 0.6823, 0.6799], ["Tm", 0.7463, 0.6574, 0.8354], ["O", 0.6186, 0.7032, 0.8071], ["O", 0.7388, 0.2904, 0.9106], ["O", 0.3405, 0.1821, 0.9609], ["N", 0.4213, 0.2808, 0.9038], ["N", 0.2324, 0.9382, 0.8558], ["Sc", 0.5005, 0.5585, 0.7149], ["O", 0.3059, 0.3466, 0.6836], ["O", 0.3372, 0.6951, 0.9626], ["O", 0.286, 0.6664, 0.7888], ["O", 0.4922, 0.3775, 0.7304], ["N", 0.5511, 0.1347, 0.8683], ["Tm", 0.3128, 0.8227, 0.8159], ["N", 0.6533, 0.7343, 0.7349], ["Sc", 0.818, 0.5032, 0.6547], ["N", 0.873, 0.9575, 0.8033], ["N", 0.8477, 0.5372, 0.7383], ["O", 0.1844, 0.1126, 0.7961], ["O", 0.3256, 0.5186, 0.7336], ["Tm", 0.5132, 0.179, 0.938], ["Tm", 0.6592, 0.9458, 0.7243], ["Sc", 0.5168, 0.848, 0.9436], ["O", 0.4886, 0.1771, 0.692], ["Tm", 0.5134, 0.16, 0.6491], ["Sc", 0.0038, 0.5373, 0.7125], ["Sc", 0.3259, 0.5051, 0.6546], ["N", 0.4795, 0.4984, 0.6316], ["Tm", 0.8317, 0.4777, 0.9382], ["N", 0.6846, 0.4298, 0.8355], ["O", 0.1311, 0.8248, 0.7982], ["Tm", 0.636, 0.8905, 0.8246], ["O", 0.5612, 0.9255, 0.9028], ["O", 0.3248, 0.6706, 0.6314], ["Tm", 0.5154, 0.0856, 0.765], ["Tm", 0.6525, 0.6411, 0.9369], ["O", 0.7137, 0.8186, 0.8652], ["O", 0.5298, 0.2727, 0.784], ["O", 0.0046, 0.0014, 0.6313], ["Sc", 0.1664, 0.6735, 0.6556], ["O", 0.1805, 0.3644, 0.9239], ["O", 0.7762, 0.1112, 0.8447], ["O", 0.8301, 0.6531, 0.7929], ["O", 0.6638, 0.3382, 0.963], ["Sc", 0.4908, 0.8366, 0.6569], ["Tm", 0.6259, 0.3621, 0.8804], ["Sc", 0.3124, 0.68, 0.7505], ["Sc", 0.0153, 0.0625, 0.7704], ["O", 0.8758, 0.0698, 0.739], ["N", 0.9729, 0.871, 0.7445], ["O", 0.4938, 0.6595, 0.6774], ["O", 0.8331, 0.6781, 0.6322], ["O", 0.9887, 0.5037, 0.6321], ["N", 0.0129, 0.4596, 0.9545], ["Tm", 0.0714, 0.7935, 0.885], ["Sc", 0.9169, 0.9755, 0.8795], ["O", 0.2228, 0.7441, 0.9027], ["O", 0.1444, 0.8188, 0.6305], ["O", 0.6672, 0.8183, 0.9609], ["O", 0.3285, 0.8332, 0.6772], ["O", 0.154, 0.7151, 0.7353], ["Tm", 0.8258, 0.0081, 0.6551], ["Sc", 0.6384, 0.6448, 0.6516], ["O", 0.942, 0.8019, 0.853], ["O", 0.1728, 0.0284, 0.6865], ["N", 0.4329, 0.7962, 0.8516], ["N", 0.5265, 0.9946, 0.8045], ["Sc", 0.983, 0.3418, 0.6576], ["N", 0.9985, 0.1663, 0.9732], ["Sc", 0.3401, 0.3339, 0.9362], ["O", 0.8853, 0.1099, 0.9038], ["Sc", 0.086, 0.9388, 0.8233], ["O", 0.0681, 0.1089, 0.8524], ["O", 0.8246, 0.6492, 0.9604], ["O", 0.0769, 0.975, 0.9003], ["Sc", 0.3433, 0.2144, 0.7082], ["O", 0.6742, 0.3449, 0.6304], ["Sc", 0.7256, 0.4321, 0.7926], ["Tm", 0.2795, 0.91, 0.7135], ["Tm", 0.3435, 0.2554, 0.7692], ["O", 0.0159, 0.237, 0.7861], ["O", 0.0246, 0.3955, 0.735], ["Sc", 0.0088, 0.7247, 0.7649], ["O", 0.8466, 0.1795, 0.6311], ["N", 0.5137, 0.0113, 0.9595], ["O", 0.7489, 0.562, 0.9051], ["O", 0.3404, 0.158, 0.63], ["Sc", 0.713, 0.1201, 0.8877], ["Sc", 0.3965, 0.9221, 0.8769], ["Sc", 0.9851, 0.254, 0.9364], ["O", 0.4919, 0.4846, 0.9609], ["Sc", 0.008, 0.0285, 0.7116], ["O", 0.1724, 0.1984, 0.7342], ["Sc", 0.8821, 0.253, 0.7597], ["Tm", 0.2221, 0.5807, 0.9286], ["N", 0.1451, 0.5008, 0.6805], ["Tm", 0.6757, 0.3472, 0.7158], ["O", 0.6621, 0.8295, 0.6316], ["O", 0.8388, 0.3803, 0.6836], ["O", 0.6857, 0.5357, 0.6835], ["O", 0.6901, 0.1723, 0.7374]]}, "definitions": "The barrier for holes is the channel's valence edge less the insulator's, and that for electrons is the insulator's conduction edge less the channel's. By our own rule, the glass's valence edge passes over one filled level for every 20 anions, which in oxides usually puts it 0.2 to 0.7 eV under the highest, and with nitrogen can put it further. Its conduction edge passes over up to as many empty levels that are spread over fewer than ten atoms.", "run_times": ["r²SCAN and HSE06 on the channel's crystal in our DFT code (4 atoms): 11 s on 16 vCPUs (Intel Xeon).", "melt, quench and vibrations of the glass with PET-MAD, 6 runs (106 atoms): 1,634 to 2,168 s each on 4 vCPUs (AMD EPYC).", "r²SCAN relaxation of the glass in our DFT code, 6 runs (106 atoms): 230 to 506 s each on 16 vCPUs (Intel Xeon).", "levels of the glass in our DFT code, once with HSE06 and twice with dielectric-dependent PBE0, 6 runs (106 atoms): 268 to 772 s each on 16 vCPUs (AMD EPYC, Intel Xeon).", "melt and quench of the insulator on the channel with PET-MAD, 10 runs (287 atoms): 569 to 1,670 s each on 16 vCPUs (AMD EPYC, Intel Xeon).", "r²SCAN relaxation of the stack in our DFT code, 10 runs (377 atoms): 504 to 1,562 s each on 16 vCPUs (Intel Xeon)."]}